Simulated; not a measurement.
{"material": "amorphous Ge₃₇In₅Te₅₈", "family": "infrared chalcogenide glasses", "design": {"base": "Te", "second": "Ge", "second_percent": 37, "third": "In", "third_percent": 5, "fourth": null, "fourth_percent": 0}, "nominal_atomic_percent": {"Ge": 37.0, "In": 5.0, "Te": 58.0}, "method": "One cell of this glass, which learned potentials quenched from the melt and DFT then relaxed. One cell's values scatter about the glass's. The melts were cooled under a load, which was chosen to bring six trial glasses near their measured densities. So fast a quench leaves more disorder than a real glass has, and the composition may really crystallise or unmix. VASP then calculated the cells in r²SCAN+rVV10 at one k-point, without spin. A cell counts as relaxed if no force is over 0.15 eV/Å. A learned potential proposes how the ions follow a strain or a field, and directions in which it slides are pinned. That can leave one cell's modulus a fifth too high. The moduli are Voigt's averages, an upper bound. Neighbours are counted within 0.4 Å of the sum of their covalent radii but not across four-membered rings, and their means are over the atoms. The mean bond length averages each kind of bond's median. The formation energy is from the elements' crystals and molecules, whose runs had their own cutoff and k-meshes, with no correction. The electrons' responses are plain r²SCAN's. The spectrum is of independent electrons on a finer mesh, with the empty bands raised by HSE06's shift. Tauc's line is fitted where α is 100,000 to 400,000 per cm. The index is at 1550 nm, from that spectrum alone. The index leaves out the defects' absorption, below the Tauc gap or under 0.25 eV in r²SCAN. A nearly gapless cell's index can be a fifth from the others'.", "check_against_measurements": {"summary": "Against measurements on chalcogenide films and glasses, this method's mean error, and its root-mean-square error in a change, were: density 3% low and 4% (32 cases, and 1 with no value); Young's modulus 14% low and 20% (32 cases); index 7% high and 11% (18 cases); dielectric constant κ 4% high and 24% (8 cases, and 2 with no value); Tauc gap 22% low and 29% (27 cases). Over amorphous materials of all sorts, they were 1% high and 2% for 50 bond lengths, and 1% high and 13% for 53 coordination numbers. Between like materials the Tauc gap did no better than predicting no change. There were too few cases to judge dielectric constant κ. No formation energy or thermal conductivity was compared.", "properties": {"density": {"bar": "met", "least_change_taken_as_resolved": "10%"}, "Young's modulus": {"bar": "missed, with an error in a change of 20%, against a bar of 13% and 44% for predicting no change", "least_change_taken_as_resolved": "22%"}, "refractive index": {"bar": "missed, with an error in a change of 11%, against a bar of 3.5% and 22% for predicting no change", "least_change_taken_as_resolved": "13%"}, "mean bond length": {"bar": "missed, with an error in a change of 2.7% among films, against a bar of 2% and 22% for predicting no change", "least_change_taken_as_resolved": "4%"}, "mean coordination number": {"bar": "missed, with an error in a change of 13% (15% among films), against a bar of 10% and 69% for predicting no change", "least_change_taken_as_resolved": "17%"}}, "failed": {"Tauc gap, between like materials": "an error in a change of 29%, against a bar of 9% and 24% for predicting no change"}}, "atoms_in_the_cell": {"Ge": 37, "In": 4, "Te": 58}, "density_g_per_cm3": 5.472, "youngs_modulus_gpa": 23.566, "mean_coordination": 2.889, "mean_bond_length_angstrom": 2.731, "formation_energy_ev_per_atom": 0.025, "refractive_index": 4.634, "tauc_gap_ev": 0.397, "bulk_modulus_gpa": 18.146, "shear_modulus_gpa": 9.18, "electronic_dielectric_constant": 16.973, "hse06_gap_between_levels_at_gamma_ev": 0.795, "failures": [], "structure_from_the_learned_potential": {"cubic_cell_side_angstrom": 14.672, "positions_angstrom": {"Ge": [[12.786, 9.852, 0.703], [2.844, 8.779, 1.865], [8.397, 7.621, 4.309], [14.628, 3.899, 11.181], [7.294, 13.093, 3.041], [3.099, 5.047, 5.472], [9.321, 11.884, 7.093], [7.533, 0.029, 8.675], [5.091, 13.852, 6.158], [1.441, 9.39, 6.542], [12.017, 0.447, 11.92], [11.694, 6.421, 12.693], [3.131, 0.162, 2.09], [2.547, 9.341, 14.121], [8.07, 5.82, 13.196], [13.124, 9.622, 8.993], [13.59, 6.21, 6.01], [10.093, 13.688, 10.947], [6.357, 1.923, 2.602], [5.229, 11.611, 3.382], [13.287, 3.571, 4.762], [1.334, 11.857, 7.165], [6.209, 9.293, 12.159], [1.295, 14.446, 10.548], [0.149, 7.325, 3.642], [9.889, 5.418, 6.439], [0.682, 1.21, 6.5], [8.828, 0.37, 14.594], [9.123, 11.398, 3.405], [14.497, 9.7, 11.867], [9.183, 11.363, 10.533], [11.836, 0.159, 3.552], [9.716, 3.924, 2.979], [8.212, 2.472, 11.474], [10.742, 2.807, 8.975], [7.838, 7.556, 1.721], [0.866, 1.394, 1.831]], "In": [[6.69, 4.044, 5.621], [0.463, 6.071, 14.667], [3.143, 7.01, 8.435], [2.242, 2.488, 13.155]], "Te": [[10.293, 14.384, 8.444], [6.939, 13.157, 0.39], [9.455, 6.469, 11.117], [0.533, 10.983, 14.24], [13.696, 1.654, 10.09], [12.286, 3.169, 2.354], [1.762, 9.296, 9.306], [4.93, 6.063, 10.31], [4.302, 7.583, 5.978], [4.452, 11.366, 5.881], [13.699, 6.239, 10.601], [1.36, 13.639, 5.241], [7.666, 14.601, 11.675], [7.623, 14.238, 5.898], [7.489, 6.586, 6.66], [9.343, 2.934, 5.713], [10.853, 6.617, 4.327], [8.479, 10.371, 12.807], [5.308, 9.112, 2.637], [4.079, 0.155, 8.343], [3.601, 3.551, 0.616], [11.671, 5.544, 8.292], [8.862, 1.151, 2.634], [7.101, 11.817, 9.059], [5.049, 1.058, 0.384], [6.205, 4.502, 2.898], [13.382, 9.07, 6.367], [1.149, 2.717, 4.232], [2.323, 6.222, 2.252], [6.023, 7.347, 13.889], [6.651, 3.62, 13.143], [13.53, 12.257, 8.321], [2.455, 3.559, 10.582], [1.094, 5.219, 7.399], [7.962, 10.029, 5.317], [12.652, 1.198, 5.969], [4.404, 0.995, 4.281], [7.968, 3.114, 8.991], [13.932, 12.665, 11.042], [4.275, 10.875, 12.916], [1.968, 14.421, 13.157], [3.099, 12.238, 9.135], [14.144, 13.802, 2.519], [6.234, 8.437, 9.707], [11.241, 12.245, 4.675], [9.661, 9.581, 1.585], [10.599, 13.03, 0.094], [11.963, 9.186, 12.848], [1.635, 7.448, 12.55], [4.518, 3.467, 7.181], [14.217, 3.535, 13.762], [9.733, 5.885, 0.526], [13.007, 14.336, 14.42], [1.005, 9.867, 3.365], [10.76, 2.905, 11.849], [10.35, 9.777, 8.795], [3.233, 12.288, 1.835], [13.092, 7.245, 1.528]]}}, "structure_relaxed_by_dft": {"cubic_cell_side_angstrom": 14.738, "positions_angstrom": {"Ge": [[13.068, 9.833, 0.872], [2.782, 8.893, 1.867], [8.44, 7.494, 4.263], [14.62, 4.011, 11.124], [7.334, 12.664, 3.252], [3.078, 5.217, 5.422], [9.263, 11.987, 7.302], [7.521, 0.311, 8.703], [5.028, 13.806, 6.107], [1.405, 9.453, 6.569], [12.135, 0.562, 11.96], [11.724, 6.388, 12.753], [3.108, 0.114, 2.155], [2.571, 9.489, 14.169], [8.044, 5.936, 13.253], [13.256, 9.744, 9.08], [13.674, 6.277, 5.973], [10.173, 13.853, 10.981], [6.394, 1.921, 2.508], [5.173, 11.443, 3.543], [13.384, 3.651, 4.674], [1.293, 11.939, 7.234], [6.224, 9.383, 12.232], [1.336, 14.388, 10.566], [0.188, 7.252, 3.682], [9.949, 5.206, 6.456], [0.674, 1.361, 6.522], [8.805, 0.208, 14.611], [9.344, 11.26, 3.688], [14.491, 9.509, 11.924], [9.268, 11.48, 10.75], [11.829, 0.17, 3.573], [9.802, 4.011, 2.947], [8.207, 2.56, 11.52], [10.869, 2.835, 9.17], [8.006, 7.817, 1.65], [0.846, 1.387, 1.83]], "In": [[6.696, 3.969, 5.521], [0.53, 6.073, 14.72], [3.205, 7.184, 8.413], [2.181, 2.466, 13.103]], "Te": [[10.287, 14.418, 8.416], [6.895, 13.171, 0.698], [9.446, 6.601, 11.205], [0.518, 11.101, 14.147], [13.555, 1.864, 9.887], [12.344, 3.225, 2.285], [1.764, 9.422, 9.371], [4.876, 6.142, 10.351], [4.44, 7.694, 5.944], [4.478, 11.209, 6.059], [13.715, 6.409, 10.643], [1.382, 13.799, 5.356], [7.608, 14.727, 11.514], [7.614, 14.061, 5.592], [7.593, 6.439, 6.667], [9.326, 2.789, 5.619], [10.924, 6.516, 4.411], [8.458, 10.493, 13.02], [5.35, 9.1, 2.471], [4.205, 0.181, 8.332], [3.546, 3.48, 0.565], [11.725, 5.377, 8.315], [8.931, 1.218, 2.437], [7.183, 11.852, 9.234], [4.998, 1.035, 0.363], [6.26, 4.51, 2.791], [13.41, 9.099, 6.443], [1.203, 2.756, 4.198], [2.368, 6.257, 2.238], [5.95, 7.393, 13.908], [6.644, 3.71, 13.184], [13.573, 12.39, 8.368], [2.395, 3.599, 10.544], [1.14, 5.365, 7.414], [8.263, 9.796, 5.555], [12.7, 1.28, 5.935], [4.436, 1.031, 4.281], [7.782, 3.138, 9.056], [13.989, 12.711, 11.119], [4.306, 11.012, 12.937], [2.095, 14.434, 13.157], [3.102, 12.397, 9.216], [14.16, 13.86, 2.537], [6.212, 8.552, 9.759], [11.291, 12.482, 4.901], [10.061, 9.606, 1.844], [10.727, 13.028, 14.678], [12.04, 9.113, 13.138], [1.773, 7.496, 12.659], [4.431, 3.501, 7.04], [14.259, 3.563, 13.731], [9.743, 6.012, 0.516], [13.07, 14.489, 14.586], [0.87, 9.86, 3.412], [10.759, 3.01, 11.98], [10.453, 9.918, 9.007], [3.301, 12.266, 1.904], [13.205, 7.157, 1.565]]}}, "run_times": ["melt and quench on a learned NEP in LAMMPS, and an anneal on PET-MAD-S 1.6, 6 runs (99 to 101 atoms): 1,002 to 1,349 s each on 4 vCPUs (AMD EPYC, Intel Xeon).", "r²SCAN+rVV10 relaxation in VASP, 6 runs (99 to 101 atoms): 823 to 1,856 s each on 16 vCPUs (AMD EPYC, Intel Xeon).", "r²SCAN response to a field in VASP (99 atoms): 4,479 s on 16 vCPUs (AMD EPYC).", "r²SCAN+rVV10 force constants in VASP (99 atoms): 1,533 s on 16 vCPUs (AMD EPYC).", "r²SCAN+rVV10 elastic constants in VASP, 6 runs (99 to 101 atoms): 830 to 6,635 s each on 16 vCPUs (AMD EPYC, Intel Xeon).", "HSE06 levels in VASP, 4 runs (99 to 101 atoms): 170 to 308 s each on 16 vCPUs (AMD EPYC).", "r²SCAN optical spectrum in VASP, 4 runs (99 to 101 atoms): 571 to 1,058 s each on 16 vCPUs (AMD EPYC, Intel Xeon).", "r²SCAN response to a field in VASP, with no result, 3 runs: 61 to 121 s each on 16 vCPUs (AMD EPYC, Intel Xeon)."]}